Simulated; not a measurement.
{"formula": "Sr3SnBr4F4", "space_group": "P4mm", "property": "orbital make-up of the electronic states", "method": {"name": "r²SCAN, with Löwdin's projections of the states", "program": "our DFT code", "known_error": "In our tests on 61 crystals, our DFT code and VASP agreed within 0.05 eV on a centre and 1 point on a share nine times in ten, but another choice of orbitals often changes a share by 10 to 60% of itself, and typically moves a centre by 0.1 eV, or by 0.3 for an early metal's d and 0.7 for a metal's p."}, "notes": ["Our DFT code projects the states on free atoms' orbitals, made orthogonal by Löwdin's method, and our own script averages over energy, so counts and shares are approximate.", "A shell's centre is the mean energy of the middle 80% of its filled states, over all its element's atoms, and its marks are the means around their 10% and 90% points. Its count includes its share of the bonds, so a formally empty shell has one too.", "What a shell has below the lowest energy that is counted, as in the 2s bands of N, O and F, is left out, so its count can be short.", "Energies are from the valence-band top, and states are counted down to −12 eV, or −17 for Sn 5s. A shell may have gaps between its marks, so its centre is a mean and needn't be a level. Weight in a distant band can pull a mark far out, and the centre too.", "The shares of the highest filled and the lowest empty state are means over any states that are degenerate with them. Those within 0.3 eV can differ, since a flatter band nearby can outweigh that state.", "The rest of the states lies in shells that aren't named, such as most elements' outer s, or in no orbital, as between the atoms. Most metals' empty p shells aren't projected on, so their neighbours' counts and shares take in part of that weight.", "The empty d shell of Sr is projected on for the shares, and not for the counts.", "The d shell of Sr is wide enough to take in part of the neighbours' states, so its weight in the filled states can be too high.", "These states are calculated without spin–orbit coupling, which would split Br 4p and Sn 5p.", "The remaining notes are on the crystal's structure and ground state.", "The gap of a halide in r²SCAN is typically 25 to 35% too narrow, by our tests."], "structure": {"cell": {"a": 4.177, "c": 15.086}, "sites": [["Sr", "1a", 0, 0, 0], ["Sr", "1a", 0, 0, 0.5011], ["Sr", "1b", 0.5, 0.5, 0.6837], ["Sn", "1b", 0.5, 0.5, 0.1842], ["Br", "1a", 0, 0, 0.2633], ["Br", "1a", 0, 0, 0.7677], ["Br", "1b", 0.5, 0.5, 0.4186], ["Br", "1b", 0.5, 0.5, 0.9178], ["F", "2c", 0.5, 0, 0.0912], ["F", "2c", 0.5, 0, 0.593]], "relaxed_in": "r²SCAN", "starting_structure": "a calculated one, made by putting other elements into a structure from the Materials Project or the Crystallography Open Database and relaxing it with the learned potential PET-OMat"}, "values": {"filled_shells": {"Sn 5s": {"electrons_per_atom": 1.9, "centre_eV": -4.27, "lower_mark_eV": -6.8, "upper_mark_eV": -0.3}, "Sn 5p": {"electrons_per_atom": 0.9, "centre_eV": -3.51, "lower_mark_eV": -4.9, "upper_mark_eV": -1.3}, "Br 4p": {"electrons_per_atom": 5.7, "centre_eV": -1.63, "lower_mark_eV": -2.9, "upper_mark_eV": -0.9}, "F 2p": {"electrons_per_atom": 5.7, "centre_eV": -4.08, "lower_mark_eV": -4.9, "upper_mark_eV": -3.2}}, "shares_within_0.3_eV_of_the_valence_band_top_percent": {"Br 4p": 61, "Sn 5s": 27, "F 2p": 8, "Sn 5p": 1, "Sr 4d": 1, "the rest": 1}, "shares_within_0.3_eV_of_the_conduction_band_bottom_percent": {"Sn 5p": 78, "Br 4p": 5, "Sr 4d": 2, "F 2p": 2, "the rest": 13}, "shares_of_the_highest_filled_state_percent": {"Br 4p": 55, "Sn 5s": 32, "F 2p": 11, "Sr 4d": 1, "Sn 5p": 1, "the rest": 1}, "shares_of_the_lowest_empty_state_percent": {"Sn 5p": 78, "Br 4p": 4, "Sr 4d": 2, "the rest": 15}}, "ground_state": {"method": "r²SCAN", "program": "our DFT code", "energy_above_hull_meV_per_atom": 28, "magnetic_order": "none"}, "run_times": {"this_property": ["Our DFT code, r²SCAN single point with density of states, 2 runs (12 atoms, 108 k-points, 676-point k-mesh for the density of states): 34 to 35 s each on 16 vCPUs (Intel Xeon).", "Of these, the runs added for the analysis of the shells (methods run: r²SCAN) used 9.3 vCPU-minutes.", "Of these, the runs added for the analysis of the band edges (methods run: r²SCAN) used 9.1 vCPU-minutes.", "A calculation may also rest on runs that weren't added for it."]}}